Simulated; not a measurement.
{"fragment": "H2", "formula": "H2", "covered_by": "Si*, 25 in the cell, or 15.8 a nm²", "face": "PtSi(011)", "about": "Part of a network of reactions for the thermal atomic layer deposition of PtSi on itself. The slab was cut from the crystal at rev-vdW-DF2's lattice (a = 5.657, b = 3.626, c = 5.967 Å), and is 8.2 Å thick, with its lowest 50% of atoms held and Si outermost. In rev-vdW-DF2 it had the lowest surface energy of 37 endings of 9 low-index faces that aren't polar, each in its smallest cell, at chemical potentials midway between those of the film's equilibria with its two neighbouring solids. In rev-vdW-DF2's tests of this slab with Cl, CO and an adatom, a finer k-mesh than the energies' moved an energy of adsorption by up to 0.02 eV (1.4%), and more held layers by 0.11 eV (9.7%), where the percentages are of those energies' mean size.", "method": "Plane-wave PAW DFT in our DFT code. rev-vdW-DF2 made the structures and vibrations, from starts that learned potentials proposed, and r²SCAN+rVV10, optB88-vdW and RPBE are single points on those structures. optB88-vdW is close kin to rev-vdW-DF2, so their agreement shows little. RPBE has no dispersion, so it binds large fragments too weakly, to the slab and to each other. A star marks what is adsorbed. Energies are electronic, with no zero-point energy unless they say so. PET-MAD ran with D3 dispersion. The slab is Pt48Si48, with its lowest 48 atoms held, in a cell of 1.58 nm² by 25 Å, with a dipole correction. Its k-mesh is 2×2 shifted for structures and 2×2 shifted for energies, which are extrapolated from a Gaussian smearing of 0.2 eV. Each energy had a search for lower electronic states. rev-vdW-DF2's also tested for a magnet, and the other methods have spin only where it found one. In a bond or a structure the slab's atoms are marked (s) and the layer's (l), and z is from the slab's highest atom under the layer alone. Atoms count as bonded within 1.22 times the sum of their covalent radii plus 0.1 Å, and hollows of different stacking aren't told apart. Wavenumbers are with the slab held still, so by the reduced mass the stretch of a bond to one of its atoms is too low, by up to about half where that atom is much the lighter. The layer is held still too, so the stretch of a heavy atom's bond to one of its light atoms can be several times too low. The layer serves as the surface. Its atoms stay near their places in the lowest arrangement found in which all touch the slab, and none of the slab's moves by over about 1.8 Å. Each energy is taken against that layer alone. Whatever the equation names is added to the whole layer. Whether such a layer would form, or last at a process's temperature, isn't tested here.", "the_layer_alone_in_rev-vdW-DF2": {"copies_by_their_bonds": {"Si to 1 Pt and 1 Si": 13, "Si to 1 Si": 7, "Si to 1 Pt and 2 Si": 2, "Si to 2 Pt and 1 Si": 2, "no bond to the slab": 1}, "contacts_of_bonding_length_between_copies": {"Si–Si": 39}, "it_rebuilds_the_face": "It moves atoms of the slab by up to about 0.8 Å."}, "known_errors": ["Against 9 binding energies of H, O and small molecules on Ru, Rh and Ir, derived from measurements, the mean absolute error was 0.33 eV (29% of the mean size) in rev-vdW-DF2, 0.49 (43%) in r²SCAN+rVV10, 0.33 (29%) in optB88-vdW and 0.29 (25%) in RPBE. In rev-vdW-DF2, all of them were too strong. RPBE's error is mostly that of NH₃ and two alkanes, which it binds too weakly or not at all. In rev-vdW-DF2, 7 differences between them of over 0.2 eV (0.61 on average) were 25% off, and 100% had the right sign. So rev-vdW-DF2 missed our pass mark (0.2 eV and 25%, with differences under 50% off and 85% right in sign). Trends between faces are barely tested. No measured case had a halogen, a precursor or a large ligand, or was on Mo or a compound.", "That check is of clean faces. Among spectators only two values were checked, water's binding among O on Ru and CO's barrier to burning among O on Rh (with 0.44 of a layer, against the measured 0.5), and the mean absolute error was 0.18 eV (20% of the mean size) in rev-vdW-DF2, 0.33 (37%) in r²SCAN+rVV10, 0.18 (21%) in optB88-vdW and 0.27 (30%) in RPBE. These are too few for a pass.", "A lower arrangement may exist. A fragment that is no step's reactant has seldom had such a start.", "Of 161 random states and tops on covered faces, a search twice as long from another seed found one lower by over 0.1 eV for 29 (18%), by 1.12 eV at most, and only a higher one for 25. It found one for 1 of the 2 that had none.", "In 14 random cases with no spin in the narrower cells, VASP's r²SCAN+rVV10 gave the saddles' heights over their two ends within 0.008 eV of this program's on average (1.0% of their mean size), and 0.04 eV at worst."], "search": "The learned potential PET-MAD relaxed 40 starts, and then 16 changes to the lowest. The starts brought the free molecule down onto the layer, so a lower form may lie behind a barrier. Another learned potential relaxed the lowest again, with more starts. DFT relaxed 5 of the proposed structures.", "reaction": "H2(g) → H2*", "its_energy_eV": {"covered": {"rev-vdW-DF2": -0.07, "r²SCAN+rVV10": -0.06, "optB88-vdW": -0.09, "RPBE": 0.03, "range": "0.12 eV, of values near zero (0.03 eV without RPBE)", "signs": "too near zero to tell"}, "clean": {"rev-vdW-DF2": -0.05, "r²SCAN+rVV10": -0.05, "optB88-vdW": -0.07, "RPBE": 0.01}}, "rise_from_the_clean_face_eV": {"rev-vdW-DF2": -0.02, "r²SCAN+rVV10": -0.02, "optB88-vdW": -0.01, "RPBE": 0.02, "range": "0.04 eV, of values near zero (0.01 eV without RPBE)", "signs": "too near zero to tell"}, "in_rev-vdW-DF2": {"bonded": "no bond to the slab", "bonded_on_the_clean_face": "no bond to the slab", "bonds_to_the_slab_Å": "none, and the nearest contact is 3.50 Å", "own_bonds_Å": {"H1–H2": 0.75}, "bader_charge_e": -0.01, "bader_charges_e": {"H1": -0.01, "H2": -0.01}, "work_function_eV": {"the_layer_alone": 4.58, "with_it": 4.57}, "wavenumbers_cm-1": "38i 51 81 131 148 4258", "structure_Å": "H1 0.00 0.00 4.58; H2 -0.49 0.55 4.76"}, "doubts": ["Some of these results are doubtful; see the notes after them."], "notes_on_the_results": {"doubts": ["In rev-vdW-DF2 1 of 5 starts of H2* on the clean face didn't stay as they were. The lowest of those left the surface or changed its bonds, 0.01 eV above the given state."]}, "run_times": ["a search for a fragment's layers with the learned potential PET-MAD (124 atoms): 2,722 s on 16 vCPUs (AMD EPYC).", "anneals by molecular dynamics, and relaxations with a learned potential, and not DFT (121 atoms): 119 s on one shared H100.", "relaxations with a learned potential, and not DFT, 2 runs (121 to 123 atoms): 1 to 4 s each on one shared H100.", "rev-vdW-DF2 relaxation of a slab in our DFT code, 9 runs (121 to 123 atoms): 138 to 792 s each on 16 vCPUs (AMD EPYC, Intel Xeon).", "rev-vdW-DF2 single point on a slab in our DFT code, with a search for lower electronic states, 3 runs (121 to 123 atoms): 32 to 319 s each on 16 vCPUs (AMD EPYC).", "a search for a fragment's poses with the learned potential PET-MAD (123 atoms): 174 s on 16 vCPUs (AMD EPYC).", "r²SCAN+rVV10 single point on a slab in our DFT code, with a search for lower electronic states, 2 runs (121 to 123 atoms): 180 to 257 s each on 16 vCPUs (AMD EPYC).", "optB88-vdW single point on a slab in our DFT code, with a search for lower electronic states, 2 runs (121 to 123 atoms): 61 to 83 s each on 16 vCPUs (AMD EPYC, Intel Xeon).", "RPBE single point on a slab in our DFT code, with a search for lower electronic states, 2 runs (121 to 123 atoms): 36 to 42 s each on 16 vCPUs (AMD EPYC).", "rev-vdW-DF2 force constants of an adsorbate by finite differences in our DFT code (123 atoms): 248 s on 16 vCPUs (AMD EPYC)."]}